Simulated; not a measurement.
{"formula": "CsLiPuS3", "space_group": "P2_1/m", "property": "electric field gradients and quadrupole couplings", "method": {"name": "r²SCAN+rVV10", "program": "dft", "known_error": "In our tests on 74 crystals, none a known magnet or with a U, 83 quadrupole couplings lay typically 10% from the measured ones, but small ones can be far off, and in four salts with nearly degenerate d orbitals Fe's Mössbauer splittings were mostly 1.6 to 3 times too large."}, "notes": ["The gradients are for atoms at rest. Vzz is the tensor's principal value of largest size. A coupling is the size of eQVzz/h, for the isotope's tabulated quadrupole moment Q (Stone, IAEA, INDC(NDS)-0833, 2021). A site's number counts its element's sites in the structure's order.", "Spin–orbit coupling is left out, which can move the gradients at and beside Pu. In our tests it moved some heavy elements' by next to nothing, and Bi's in Bi₂Se₃ by over half.", "The gradients are those of the magnetic state, whose order, uneven filling of the orbitals or slight distortion can give a site a gradient or an asymmetry that the structure's symmetry forbids. Where it makes a site's atoms differ, the largest is given. An NQR line leaves out the hyperfine field of that order, which would split it.", "The remaining notes are on the crystal's structure and ground state.", "A partly filled 5f shell has several states in r²SCAN, and a calculation can end in one that is up to 0.1 eV per atom above the lowest, with another gap and another ranking of the magnetic orders.", "r²SCAN puts the filled 5f levels of plutonium too high and the empty ones too low, so the real gap may be much wider than r²SCAN's.", "r²SCAN+rVV10 can choose the wrong magnetic order, or give one to a crystal that really has none."], "caution": "The crystal's structure or ground state is in some doubt; see the notes after the results.", "structure": {"cell": {"a": 9.031, "b": 4.129, "c": 9.545, "beta": 110.07}, "sites": [["Cs", "2e", 0.2201, 0.25, 0.2638], ["Li", "2e", 0.0781, 0.25, 0.5976], ["Pu", "2e", 0.6807, 0.25, 0.1516], ["S", "2e", 0.1344, 0.25, 0.8652], ["S", "2e", 0.5211, 0.25, 0.8506], ["S", "2e", 0.8023, 0.25, 0.4413]], "relaxed_in": "r²SCAN+rVV10", "starting_structure": "a calculated one from the Alexandria database"}, "values": {"sites": {"Cs": {"Vzz_1e21_V_per_m2": -6.17, "asymmetry": 0.75, "isotope": "133Cs", "quadrupole_coupling_size_MHz": 0.511, "highest_NQR_line_MHz": 0.103}, "Li": {"Vzz_1e21_V_per_m2": 0.048, "asymmetry": 0.59, "Vzz_axis": "at 62° to its shortest bond (to S)", "isotope": "7Li", "quadrupole_coupling_size_MHz": 0.046, "highest_NQR_line_MHz": 0.024}, "Pu": {"Vzz_1e21_V_per_m2": null}, "S1": {"Vzz_1e21_V_per_m2": -0.94, "asymmetry": 0.64, "isotope": "33S", "quadrupole_coupling_size_MHz": 1.58, "highest_NQR_line_MHz": 0.844}, "S2": {"Vzz_1e21_V_per_m2": -0.97, "asymmetry": 0.7, "isotope": "33S", "quadrupole_coupling_size_MHz": 1.63, "highest_NQR_line_MHz": 0.879}, "S3": {"Vzz_1e21_V_per_m2": 0.87, "asymmetry": 0.51, "isotope": "33S", "quadrupole_coupling_size_MHz": 1.46, "highest_NQR_line_MHz": 0.763}}}, "ground_state": {"method": "r²SCAN+rVV10", "program": "dft", "energy_above_hull_meV_per_atom": 6, "magnetic_order": "ferromagnetic", "kind_of_order_is_decided_in_this_method": false}, "notes_on_the_results": {"notes": ["In 10²¹ V/m², Vzz comes out as +23.0 (asymmetry 0.58) at Pu. That isn't given as a value, since the f shell may be partly filled, and this calculation can't be relied on for which of its orbitals are filled.", "The remaining notes are on the crystal's structure and ground state.", "The ground state's moments on plutonium are the spins alone, without the orbital moments that spin–orbit coupling brings. The real moments on plutonium, and their order, may be quite different, or they may vanish.", "The magnetic order is undecided, since the lowest states are too close to rank with confidence."]}, "run_times": {"this_property": ["r²SCAN+rVV10 single point with electric field gradients (12 atoms, 120 k-points, spin-polarised): 58 s on 16 vCPUs (Intel Xeon)."]}}